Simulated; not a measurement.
{"formula": "NdNi5Sn", "space_group": "P6_3/mmc", "property": "orbital make-up of the electronic states", "method": {"name": "r²SCAN, with Löwdin's projections of the states", "program": "our DFT code", "known_error": "In our tests on 61 crystals, our DFT code and VASP agreed within 0.05 eV on a centre and 1 point on a share nine times in ten, but another choice of orbitals often changes a share by 10 to 60% of itself, and typically moves a centre by 0.1 eV, or by 0.3 for an early metal's d and 0.7 for a metal's p."}, "notes": ["Our DFT code projects the states on free atoms' orbitals, made orthogonal by Löwdin's method, and our own script averages over energy, so counts and shares are approximate.", "A shell's centre is the mean energy of the middle 80% of its filled states, over all its element's atoms, and its marks are the means around their 10% and 90% points. Its count includes its share of the bonds, so a formally empty shell has one too.", "Energies are from the Fermi level, and states are counted down to −12 eV, or −17 for Nd 5d, Sn 5s and Sn 5p. A shell may have gaps between its marks, so its centre is a mean and needn't be a level. Weight in a distant band can pull a mark far out, and the centre too.", "Densities of states are of both spins, and are converged to about 5%, except beside narrow peaks and in dips. Those at the Fermi level are averaged over about 0.1 eV, so beside a steep edge they take in its tail.", "The rest of the states lies in shells that aren't named, such as most elements' outer s, or in no orbital, as between the atoms. Most metals' empty p shells aren't projected on, so their neighbours' counts and shares take in part of that weight.", "The d shell of Nd is wide enough to take in part of the neighbours' states, so its weight in the filled states and at the Fermi level can be too high.", "These states are calculated without spin–orbit coupling, which would split Sn 5p.", "The remaining notes are on the crystal's structure and ground state.", "Nd is calculated as trivalent, with its 4f electrons held in the core, so their moment and levels are left out. Its PAW file is pslibrary's, regenerated with an added f projector that was set by agreement with VASP.", "The ground state's values with spin–orbit coupling are our DFT code's without it, plus the changes that VASP finds in r²SCAN, since our DFT code can't add it with our PAW files that hold 4f electrons in the core.", "r²SCAN can give a metal moments that are too large, or that the real one lacks, and can choose the wrong order."], "caution": "The crystal's structure or ground state is in some doubt; see the notes after the results.", "structure": {"cell": {"a": 4.891, "c": 19.563}, "sites": [["Nd", "2a", 0, 0, 0], ["Nd", "2c", "1/3", "2/3", 0.25], ["Ni", "2b", 0, 0, 0.25], ["Ni", "2d", "1/3", "2/3", 0.75], ["Ni", "4f", "1/3", "2/3", 0.5442], ["Ni", "12k", 0.1663, 0.3326, 0.6474], ["Sn", "4f", "1/3", "2/3", 0.0874]], "relaxed_in": "r²SCAN", "starting_structure": "a calculated one from the Materials Project"}, "values": {"filled_shells": {"Nd 5d": {"electrons_per_atom": 2.6, "centre_eV": -2.93, "lower_mark_eV": -6.1, "upper_mark_eV": -0.8}, "Ni 3d": {"electrons_per_atom": 8.9, "centre_eV": -1.88, "lower_mark_eV": -3.5, "upper_mark_eV": -0.6}, "Sn 5s": {"electrons_per_atom": 1.4, "centre_eV": -8.29, "lower_mark_eV": -9.4, "upper_mark_eV": -3.5}, "Sn 5p": {"electrons_per_atom": 2.9, "centre_eV": -3.71, "lower_mark_eV": -5.8, "upper_mark_eV": -1.2}}, "states_at_the_fermi_level_per_eV_per_atom": 0.67, "mean_states_per_eV_per_atom_in_ranges_from_the_fermi_level": {"−1.5 to 0 eV": 1.87, "−0.3 to 0 eV": 0.94, "0 to 0.3 eV": 0.65, "0 to 1.5 eV": 0.55}, "shares_at_the_fermi_level_percent": {"Ni 3d": 71, "Sn 5p": 8, "Nd 5d": 6, "Sn 5s": 1, "the rest": 13}, "states_at_the_fermi_level_per_eV_per_atom_of_its_element": {"Nd 5d": 0.3, "Ni 3d": 0.67, "Sn 5s": 0.059, "Sn 5p": 0.38}}, "ground_state": {"method": "r²SCAN", "program": "our DFT code", "energy_above_hull_meV_per_atom": 6, "magnetic_order_without_4f_moments": "antiferromagnetic", "kind_of_order_is_decided_in_this_method": false}, "notes_on_the_results": {"notes": ["Within 1.5 eV of the Fermi level the density of states, per eV and atom and averaged over about 0.1 eV, is highest (2.53) at −1.20 eV. Within 1.5 eV of the Fermi level it is lowest (0.38) at the upper end of that range.", "The remaining notes are on the crystal's structure and ground state.", "The magnetic order is undecided, since the lowest states are too close to rank with confidence."]}, "run_times": {"this_property": ["Our DFT code, r²SCAN single point with density of states (28 atoms, 243 k-points, 1,024-point k-mesh for the density of states, spin-polarised): 8.1 min on 16 vCPUs (AMD EPYC)."]}}